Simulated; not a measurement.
{"formula": "La8PdGe5", "space_group": "I-4", "property": "magnetic ground state among collinear orders", "method": {"name": "r²SCAN", "program": "dft", "known_error": "On metals with no moment on V to Ni or in an f shell in our tests, it told rightly whether a magnet has a net moment or is an antiferromagnet in 4 of 7, gave moments to 7 of 18 that have no magnetic order, and made weak magnets' moments several times too large. Its competing phases and elements may have used any of our builds. Put on one zero, their energies agreed within 0.13 meV per atom in nine of ten, but about one magnetic run in fifty ended in another state."}, "values": {"magnetic_order": "none", "kind_of_order_is_decided_in_this_method": true, "net_moment_μB_per_formula_unit": 0.0}, "structure": {"cell": {"a": 9.271, "c": 9.539}, "sites": [["La", "8g", 0.0652, 0.3095, 0.9419], ["La", "8g", 0.07, 0.185, 0.3165], ["Pd", "2a", 0, 0, 0], ["Ge", "2c", 0, 0.5, 0.25], ["Ge", "8g", 0.1224, 0.2513, 0.6262]], "relaxed_in": "r²SCAN", "starting_structure": "a calculated one from the Alexandria database"}, "ground_state": {"method": "r²SCAN", "program": "dft", "energy_above_hull_meV_per_atom": 31}, "notes_on_the_results": {"notes": ["No lower state came from starting with parallel or opposed spins."]}}